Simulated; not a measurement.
{"formula": "Ba2IrPdIn4", "space_group": "Amm2", "property": "optical response and colour of a metal", "method": {"name": "r²SCAN", "program": "dft", "known_error": "In our tests on 21 metals, its reflectance near 633 nm missed the measured one by 4 percentage points in the median, but by 19 to 28 in copper, TiN and AuAl₂, and in an earlier test by 38 in VN."}, "notes": ["The spectrum is that of independent particles, without local fields or spin–orbit coupling. The free electrons' damping isn't calculated, but taken as 0.1 eV. The transitions between bands are smeared by 0.1 eV, and their lifetimes, which would smooth peaks and dips, are left out.", "A reflectance is a flat surface's at normal incidence, and the colour is that of its mirror reflection in daylight. They and ε are means over polarisations. The film is free-standing and has that mean ε, and the sunlight is AM1.5G. The sphere is far smaller than the wavelength, and a value for a range is a mean over photon energy.", "The lowest plasmon is taken as the first energy at which ε₁ rises through zero with an ε₂ under 2, or under 5 if that zero is sharp. The strongest peak of energy loss can lie far higher. Over 8 eV ε₁ often grazes zero, so the plasmon can be many eV wide, and another zero could have counted. Its energy hasn't been tested against measurement."], "structure": {"cell": {"a": 8.05, "b": 4.556, "c": 11.653}, "sites": [["Ba", "2a", 0, 0, 0], ["Ba", "2b", 0.5, 0, 0.0989], ["Ir", "2a", 0, 0, 0.2674], ["Pd", "2b", 0.5, 0, 0.8283], ["In", "4c", 0.1899, 0, 0.718], ["In", "4c", 0.3033, 0, 0.3824]], "relaxed_in": "r²SCAN", "starting_structure": "a calculated one from the Open Quantum Materials Database"}, "values": {"unscreened_plasma_energy_of_free_electrons_eV": 3.5, "least_unscreened_plasma_energy_over_polarisations_eV": 3.23, "polarisation_of_plasmon_and_onset": "along b", "lowest_plasmon_eV": 10.85, "interband_onset_eV": null, "reflectance_percent": {"450 nm": 48, "550 nm": 48, "633 nm": 54, "650 nm": 54}, "permittivity_at_633_nm": {"ε1": -3.5, "ε2": 14}, "interband_ε2": {"0.5 eV": 55, "0.75 eV": 45, "1 eV": 27, "1.25 eV": 26, "1.5 eV": 20, "2 eV": 14, "3 eV": 10, "5 eV": 4.6}, "plasmonic_quality_−ε1/ε2_at_633_nm": 0.25, "colour_CIELAB": {"L*": 75, "a*": 4, "b*": 1, "C*": 4}, "sunlight_absorbed_by_an_opaque_piece_percent": 43, "daylight_through_a_10_nm_film_percent": 34, "width_of_hyperbolic_range_eV": 0.0, "absorption_of_a_small_sphere_in_water_um2_per_um3": {"400 to 700 nm": 21, "700 to 1350 nm": 6.5}, "mean_interband_ε2_from_800_to_2500_nm": 34}, "ground_state": {"method": "r²SCAN", "program": "dft", "energy_above_hull_meV_per_atom": 0, "magnetic_order": "none"}, "notes_on_the_results": {"notes": ["The free electrons' plasma energy is 3.50 eV (3.5 along a, 3.8 along b and 3.2 along c). The plasmon is given for light polarised along b, where the crystal conducts best. That polarisation's ε₁ first rises through zero at 1.05 eV, but with an ε₂ of 30 that is too damped to count as a plasmon. The lowest zero that is sharp, or has little loss, is the plasmon at 10.85 eV.", "For light polarised along b, the ε₂ of the transitions between bands is already over 1 at 0.3 eV, the lowest energy that is looked at, so no onset is given. A clear window, in which it stays under 1 just above the plasmon, is looked for only where the plasmon lies under 5 eV.", "At 633 nm, by axis, ε is −1.5 + 12i along a, −6.4 + 14i along b and −2.6 + 18i along c. Depending on the polarisation, it reflects 48% along a, 59% along b and 55% along c, a contrast of 11 points.", "The absorption of a small sphere of it in water has no strong, clear peak between 0.5 and 5 eV, but rises to 93 μm² per μm³ by 5 eV. The sphere's plasmon needs ε₁ near −3.5 and a small ε₂.", "From 5.20 eV to 6.60 eV, ε₁ is negative for one polarisation and positive for another, and that is the widest of several such stretches. But to count as hyperbolic it has to be larger in size than ε₂ in both, and no such range is 0.05 eV wide. Within that stretch it comes nearest at 5.48 eV, where ε is −1.6 + 4.9i along a, −1.1 + 4.5i along b and 0.36 + 4.5i along c."]}, "run_times": {"this_property": ["r²SCAN single point with independent-particle optics (8 atoms, 288 k-points, 79 empty bands): 46 min on 4 vCPUs (AMD EPYC)."]}}